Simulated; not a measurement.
{"formula": "Bi2MoO6", "space_group": "Pca2_1", "property": "vacancy", "of": {"defect": "O vacancy", "charge": 0}, "method": {"name": "r²SCAN supercell, relaxed in a fixed cell", "program": "dft", "known_error": "In 25 pure metals the vacancy's energy was 0.3 eV from the measured one on average and up to 1.1 eV off, and O's in twelve oxides 0.8 eV and up to 1.9; no alloy or metallic compound was checked, and of magnetic compounds only two oxides, whose O vacancies were 0.3 and 0.9 eV too high."}, "notes": ["Only the neutral defect was calculated, though in a crystal with a gap a charged one may cost less.", "An element's sites are numbered in the order in which the structure lists them.", "The values leave out spin–orbit coupling."], "caution": "Some of these results are doubtful; see the notes after them.", "structure": {"cell": {"a": 5.54, "b": 16.318, "c": 5.551}, "sites": [["Bi", "4a", 0.0256, 0.0772, 0.0126], ["Bi", "4a", 0.0234, 0.5771, 0.5], ["Mo", "4a", 0.0073, 0.7496, 0.9806], ["O", "4a", 0.0723, 0.6431, 0.8836], ["O", "4a", 0.0816, 0.1445, 0.4004], ["O", "4a", 0.1973, 0.272, 0.7145], ["O", "4a", 0.2228, 0.7713, 0.6375], ["O", "4a", 0.2352, -0.0003, 0.7257], ["O", "4a", 0.2356, 0.4997, 0.211]], "relaxed_in": "r²SCAN", "starting_structure": "a measured one from the Crystallography Open Database"}, "values": {"formation_energy_with_its_atom_put_in_its_element_eV": null, "element_as": null, "change_of_net_moment_muB": null}, "ground_state": {"method": "r²SCAN", "program": "dft", "energy_above_hull_meV_per_atom": 0, "magnetic_order": "none"}, "notes_on_the_results": {"notes": ["Its energy isn't settled. Of the 110 atoms over 5.0 Å away, it moves 1 by more than the 0.5 Å that is allowed. The largest such move is O's 0.67 Å, so the supercell may be too small for it, or the crystal unstable. In a supercell of 144 atoms that repeats every 11.1 Å, the calculation gave 3.40 eV for the vacancy on O1, against O₂ molecules. A lone vacancy's energy in this crystal may be very different, so nothing here counts as a value. A learned potential (PET-OMat) gave DFT its first guess.", "The remaining notes are on the crystal's structure and ground state.", "Only estimates put some other structures of this formula higher, so one may still be lower. They rest partly on a stored DFT result in the DFT code's r²SCAN+rVV10, shifted by a fit to the scale of the DFT code's r²SCAN, and partly on a structure that a learned potential relaxed, and DFT didn't.", "Without spin–orbit coupling, a wide gap in r²SCAN of an oxide of Bi is typically within about 10% of the measured edge of absorption."]}, "run_times": {"this_property": ["Choice of a supercell: 1 s on 16 vCPUs (Intel Xeon).", "The learned potential PET-OMat, relaxations of a supercell with a vacancy (143 atoms, 6 defect positions): 14 min on 16 vCPUs (Intel Xeon).", "r²SCAN relaxation in a fixed cell, 15 runs (4 k-points): from 1.7 min (144 atoms, 7 steps) to 7.8 min (143 atoms, 14 steps) on 16 vCPUs, summing to 43 min.", "r²SCAN single point, 38 runs: from 26 s (36 atoms, 48 k-points) to 2.7 min (143 atoms, 12 k-points) on 16 vCPUs (AMD EPYC), summing to 65 min.", "r²SCAN single point (36 atoms, 16 k-points): 32 s on 4 vCPUs (AMD EPYC).", "Together these used 33 vCPU-hours.", "Its runs, timed or not, include those on the perfect crystal, but not any shared ones behind its element's energy."]}}